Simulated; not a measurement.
{"formula": "C4H11NO6P2", "space_group": "P-1", "property": "effective masses", "method": {"name": "r²SCAN+rVV10 without spin–orbit coupling or phonons, as the bare bands' conductivity masses, averaged over each edge's carriers at 300 K", "program": "The DFT code and BoltzTraP2 26.3.1"}, "notes": ["A carrier's mass is the harmonic mean over directions.", "The distance to the next band is the least at one k-point, among the states within 0.1 eV of the edge.", "Coordinates of k are in the reciprocal axes of the conventional cell.", "The remaining notes are on the crystal's structure and ground state.", "In a crystal of molecules, the gap in r²SCAN+rVV10 was typically 35 to 45% narrower than by G₀W₀ in our tests."], "caution": "Some of these results are doubtful; see the notes after them.", "values": {"electron_mass_mₑ": 0.92, "electron_masses_by_direction_mₑ": {"at 25° from the normal to the bc plane": 0.7, "at 20° from [111]": 0.99, "at 12° from [1−11]": 1.2}, "electron_density_of_states_mass_mₑ": 0.92, "effective_density_of_conduction_states_at_300_K_per_cm3": 2.2e+19, "conduction_bottom_at": "Γ", "distance_to_the_next_conduction_band_eV": 0.69, "hole_mass_mₑ": 3.5, "hole_masses_by_direction_mₑ": {"at 7° from a": 2.4, "at 8° from the normal to the ab plane": 2.8, "at 6° from the normal to the ac plane": 11}, "hole_density_of_states_mass_mₑ": 3.5, "effective_density_of_valence_states_at_300_K_per_cm3": 1.6e+20, "valence_top_at": "zone-boundary point k = (0.5, 0, 0)", "distance_to_the_next_valence_band_eV": 0.13}, "structure": {"cell": {"a": 6.648, "b": 7.637, "c": 8.493, "alpha": 78.93, "beta": 86.07, "gamma": 72.78}, "sites": [["C", "2i", 0.0846, 0.0957, 0.2417], ["C", "2i", 0.2482, 0.3319, 0.2742], ["C", "2i", 0.2782, 0.0739, 0.1335], ["C", "2i", 0.4108, 0.168, 0.2092], ["H", "2i", 0.0529, 0.9208, 0.8095], ["H", "2i", 0.0469, 0.6231, 0.8362], ["H", "2i", 0.0567, 0.6723, 0.6384], ["H", "2i", 0.0862, 0.2505, 0.6778], ["H", "2i", 0.1186, 0.0058, 0.3588], ["H", "2i", 0.2324, 0.1458, 0.0115], ["H", "2i", 0.3599, 0.9277, 0.133], ["H", "2i", 0.3722, 0.6626, 0.4976], ["H", "2i", 0.4321, 0.4512, 0.8781], ["H", "2i", 0.5028, 0.0701, 0.3071], ["H", "2i", 0.479, 0.7816, 0.8755], ["P", "2i", 0.233, 0.5598, 0.1469], ["P", "2i", 0.3028, 0.3364, 0.4833], ["O", "2i", 0.0398, 0.7033, 0.19], ["O", "2i", 0.1921, 0.2014, 0.5856], ["O", "2i", 0.2326, 0.5314, 0.5171], ["O", "2i", 0.24, 0.5319, 0.9744], ["O", "2i", 0.4386, 0.6005, 0.1895], ["O", "2i", 0.4552, 0.7547, 0.4982], ["N", "2i", 0.0386, 0.2937, 0.2641]], "relaxed_in": "r²SCAN+rVV10", "starting_structure": "a measured one from the Crystallography Open Database"}, "ground_state": {"method": "r²SCAN+rVV10", "program": "dft", "energy_above_hull_meV_per_atom": 91, "magnetic_order": "none"}, "notes_on_the_results": {"on_the_method": {"known_error": "We have no test on crystals of molecules or on bands as narrow as its holes', whose masses depend strongly on the functional, and whose real carriers often hop as small polarons."}}, "run_times": {"this_property": ["r²SCAN+rVV10 single point with band energies, 5 runs (48 atoms, 24 k-points): from 14 s (bands at 71 k-points) to 31 s (bands at 320 k-points) on 16 vCPUs (AMD EPYC), summing to 1.9 min.", "BoltzTraP2, band interpolation and Boltzmann transport (48 atoms, 5 bands, 592 irreducible k-points): 6 s on 4 vCPUs (AMD EPYC).", "Together these used 32 vCPU-minutes."]}}